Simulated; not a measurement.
{"formula": "ZnInCrS4", "space_group": "Imma", "property": "electronic permittivity and Born charges", "method": {"name": "HSE06 perturbation theory, with the ions held, on the structure from r²SCAN, in its magnetic order", "program": "dft", "known_error": "In our tests of HSE06 on 15 magnetic insulators, beside four in which it gave no value or didn't finish, the electronic permittivity was typically 6% from the measured one, and no crystal's mean error was much over 10%, except in two compounds of Eu, whose values were 20 and 51% too high."}, "notes": ["The indices and the reflectance, at normal incidence, hold well below the gap and above the vibrations, and the polarisability is by Clausius and Mossotti's relation. A single permittivity is a mean over directions, and the single index and the reflectance follow from the mean electronic permittivity. The principal indices are listed lowest first, and the birefringence is their spread.", "Tensors have x along a and y in the plane of a and b, and a Born tensor is that of the atom at its site's listed position, with a row for each direction of the field. An element's sites are numbered in the structure's order.", "The structure's stability wasn't tested in HSE06.", "The remaining notes are on the crystal's structure and ground state.", "r²SCAN can choose the wrong magnetic order, or give one to a crystal that really has none."], "caution": "Some of these results are doubtful; see the notes after them.", "structure": {"cell": {"a": 7.253, "b": 7.317, "c": 10.391}, "sites": [["Zn", "4e", 0, 0.25, 0.6232], ["In", "4a", 0, 0, 0], ["Cr", "4c", 0.25, 0.25, 0.25], ["S", "8h", 0, 0.0231, 0.2511], ["S", "8i", 0.2478, 0.25, 0.0164]], "relaxed_in": "r²SCAN", "starting_structure": "a calculated one from the Alexandria database"}, "values": {"electronic_permittivity": 6.78, "refractive_index": 2.6, "principal_refractive_indices": [2.562, 2.607, 2.643], "birefringence": 0.081, "reflectance_below_the_gap": 0.198, "electronic_polarisability_Å3_per_formula_unit": 21.7, "electronic_permittivity_tensor": [[6.99, 0, 0], [0, 6.56, 0], [0, 0, 6.79]], "born_charges_e": [{"site": "Zn", "mean": 2.43, "tensor": [[2.1, 0, 0], [0, 2.73, 0], [0, 0, 2.48]]}, {"site": "In", "mean": 3.41, "tensor": [[3.13, 0, 0], [0, 3.68, 1.05], [0, 1.08, 3.42]]}, {"site": "Cr", "mean": 2.2, "tensor": [[2.88, 0, 0.15], [0, 1.53, 0], [0.13, 0, 2.19]]}, {"site": "S1", "mean": -1.94, "tensor": [[-1.91, 0, 0], [0, -2.27, 0.23], [0, 0.33, -1.66]]}, {"site": "S2", "mean": -2.08, "tensor": [[-2.15, 0, 0.45], [0, -1.7, 0], [0.3, 0, -2.39]]}]}, "ground_state": {"method": "r²SCAN", "program": "dft", "energy_above_hull_meV_per_atom": 28, "magnetic_order": "antiferromagnetic"}, "notes_on_the_results": {"notes": ["Those differ slightly, which adds to the error of any difference between the runs, and can by itself fail a check.", "The field's first k-mesh was too coarse, so HSE06's response is from a finer one.", "The remaining notes are on the crystal's structure and ground state.", "Without a U, the gap in r²SCAN of a compound with moments on an open d shell can be several times too narrow."]}, "run_times": {"this_property": ["HSE06 single point (28 atoms, 8 k-points, spin-polarised): 69 s on 16 vCPUs (Intel Xeon).", "HSE06 DFPT permittivity and Born charges with their ground state (28 atoms, 8 k-points, spin-polarised): 42 min on 32 vCPUs (Intel Xeon).", "PBEsol+U single point (28 atoms, 24 k-points, spin-polarised): 19 s on 4 vCPUs (AMD EPYC).", "PBEsol+U single point (28 atoms, 72 k-points, spin-polarised): 11 s on 16 vCPUs (AMD EPYC).", "PBEsol+U single point with band energies, 3 runs (28 atoms, 72 k-points, spin-polarised): from 31 s (bands at 24 k-points) to 69 s (bands at 44 k-points) on 16 vCPUs (Intel Xeon), summing to 2.4 min.", "PBEsol+U DFPT permittivity and Born charges with their ground state (28 atoms, 8 k-points, spin-polarised): 2.7 min on 16 vCPUs (AMD EPYC).", "PBEsol+U DFPT permittivity and Born charges with their ground state (28 atoms, 36 k-points, further k-points of its own for the field's response, spin-polarised): 2.5 min on 16 vCPUs (AMD EPYC).", "HSE06 DFPT permittivity and Born charges with their ground state (28 atoms, 32 k-points, further k-points of its own for the field's response, spin-polarised): 35 min on 32 vCPUs (Intel Xeon).", "Together these used 43 vCPU-hours."]}}